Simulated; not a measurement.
{"formula": "K4BaNp3O12", "space_group": "Im-3m", "property": "magnetic ordering temperature, exchange couplings and magnons", "method": {"name": "r²SCAN+U (U = 1 eV on Np) fit to collinear orders' energies, with a classical Monte Carlo", "program": "The DFT code and UppASD 6.0.2", "known_error": "Our tests had too few crystals with such spins to give its error."}, "notes": ["The couplings are from the energies of collinear orders, with the relaxed crystal held. 11 runs were made, in cells of up to 40 atoms. The k-meshes have 18 to 27 points.", "The Curie–Weiss temperature is much rougher than an ordering temperature, and can have the wrong sign where couplings compete.", "With the same couplings, quantum spins S would have mean-field and Curie–Weiss temperatures (S + 1)/S times as large as these classical ones.", "With a U the couplings and magnons may still be too strong. Classical spins order too low, which can hide that in the temperature.", "The remaining notes are on the crystal's structure and ground state.", "The ground state's moments on neptunium are the spins alone, without the orbital moments that spin–orbit coupling brings. The real moments on neptunium, and their order, may be quite different, or they may vanish.", "With spin–orbit coupling a gap in r²SCAN+U is usually too narrow, so it needn't be nearer the real one than the gap without.", "r²SCAN+U can choose the wrong magnetic order, or give one to a crystal that really has none."], "caution": "The crystal's structure or ground state is in some doubt; see the notes after the results.", "values": {"neel_temperature_K": null}, "structure": {"cell": {"a": 8.762}, "sites": [["K", "8c", 0.25, 0.25, 0.25], ["Ba", "2a", 0, 0, 0], ["Np", "6b", 0, 0.5, 0.5], ["O", "12d", 0.25, 0, 0.5], ["O", "12e", 0.2851, 0, 0]], "relaxed_in": "r²SCAN+U (U = 1 eV on Np)", "starting_structure": "a calculated one from the Alexandria database"}, "ground_state": {"method": "r²SCAN+U", "program": "dft", "energy_above_hull_meV_per_atom": 41, "magnetic_order": "antiferromagnetic"}, "notes_on_the_results": {"notes": ["Because of the f moments of Np, none of the figures below is given as a value.", "They are fitted to E = −Σ J e·e over pairs of unit vectors, so a positive J favours parallel spins. There are 5 couplings, out to 8.8 Å, which take in those of longer bonds. Of the couplings, 2 are too small to tell from none, and taken as none. The fit misses the energies by 0.00 meV per spin, where those energies span 15 meV per spin. The spins are Np 1.0 μB, by the orders' net moments. Spin–orbit coupling is left out, and the functional describes the f moments of Np badly, so what follows may be far from the truth.", "The chief couplings in meV, each with the first atom's number of such neighbours and how their spins lie: Np–Np −3.64 (4 at 4.38 Å, opposed), −0.13 (2 at 8.76 Å, parallel), −0.02 (4 at 8.76 Å, parallel).", "All of one atom's couplings add up to: Np +14.2 meV. In such a sum each counts as positive where it favours this order. In the model, parallel spins lie 15 meV per spin above this order, with the structure held.", "In the model this order is stable against every small turn, so no spiral, canting or other order lies lower.", "In a classical Monte Carlo (UppASD) it orders at 34 K, against 55 K in mean field. The Curie–Weiss temperature is −58 K for these classical spins.", "Magnons, by UppASD's linear spin-wave theory without anisotropy: their band is 29 meV wide, and long waves travel at 11 km/s.", "The remaining notes are on the crystal's structure and ground state.", "The ground state's band edges weren't searched for again with spin–orbit coupling, so its gap with that may be too wide."]}, "run_times": {"this_property": ["r²SCAN+U single point, 4 runs (3×3×3 k-mesh, spin-polarised): from 17 s (20 atoms) to 52 s (40 atoms) on 4 vCPUs (AMD EPYC), summing to 2.1 min.", "r²SCAN+U single point, 7 runs (40 atoms, spin-polarised): from 20 s (3×3×3 k-mesh) to 40 s (18 k-points) on 16 vCPUs (AMD EPYC), summing to 3.8 min.", "UppASD, classical Heisenberg Monte Carlo temperature scan with the model's ground state and spin waves (6 spins and 30 couplings per cell, supercells of some thousands of spins): 20 s on 16 vCPUs (AMD EPYC).", "Together these used 74 vCPU-minutes."]}}